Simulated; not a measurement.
{"formula": "AlCr2VO6", "space_group": "R3", "property": "magnetic ground state among collinear orders", "method": {"name": "r²SCAN+U (U = 1 eV on Cr and 1 eV on V)", "program": "dft", "known_error": "On oxides and halides with a U in our tests, it told rightly whether a magnet has a net moment or is an antiferromagnet in 158 of 184, missed measured ordered moments by 0.3 μB on average, and gave an order to 10 of 11 that really have none. Its competing phases and elements may have used one too. Put on one zero, their energies agreed within 0.13 meV per atom in nine of ten, but about one magnetic run in fifty ended in another state."}, "notes": ["The moments are spins alone, and a site's is that within a sphere whose radius is about 0.4 of its atom's shortest bond.", "A label such as Cr1 counts that element's sites, in the structure's order.", "In our tests on oxides, the gap in r²SCAN with a U missed measured ones by 0.5 eV on average, and was about as often too wide as too narrow."], "caution": "Some of these results are doubtful; see the notes after them.", "structure": {"cell": {"a": 4.936, "c": 13.55}, "sites": [["Al", "3a", 0, 0, 0], ["Cr", "3a", 0, 0, 0.1987], ["Cr", "3a", 0, 0, 0.6984], ["V", "3a", 0, 0, 0.4999], ["O", "9b", -0.0002, 0.7016, 0.0981], ["O", "9b", 0.0133, 0.3603, 0.2693]], "relaxed_in": "r²SCAN+U (U = 1 eV on Cr and 1 eV on V)", "starting_structure": "a calculated one from the Alexandria database"}, "values": {"magnetic_order": "ferrimagnetic", "kind_of_order_is_decided_in_this_method": false, "net_moment_μB_per_formula_unit": 2.0, "magnetisation_T": 0.24, "site_moments_μB": {"Cr1": -2.38, "Cr2": 2.4, "V": 1.51}, "list_of_orders": [{"order": "spins opposed in all of the Cr2–V pairs at 2.70 Å, all of the Cr1–V pairs at 2.90 Å, none of the Cr2–V pairs at 3.38 Å and half of the Cr1–Cr2 pairs at 3.64 Å", "energy_meV_per_magnetic_atom": -22}, {"order": "spins opposed in none of the Cr2–V pairs at 2.70 Å, all of the Cr1–V pairs at 2.90 Å, all of the Cr2–V pairs at 3.38 Å and half of the Cr1–Cr2 pairs at 3.64 Å", "energy_meV_per_magnetic_atom": -21}, {"order": "the ground state's order (spins opposed in none of the Cr2–V pairs at 2.70 Å, all of the Cr1–V pairs at 2.90 Å, none of the Cr2–V pairs at 3.38 Å and all of the Cr1–Cr2 pairs at 3.64 Å)", "energy_meV_per_magnetic_atom": -20}, {"order": "Cr opposed to V (spins opposed in all of the Cr2–V pairs at 2.70 Å, all of the Cr1–V pairs at 2.90 Å, all of the Cr2–V pairs at 3.38 Å and none of the Cr1–Cr2 pairs at 3.64 Å)", "energy_meV_per_magnetic_atom": -20}, {"order": "parallel spins", "energy_meV_per_magnetic_atom": 0}]}, "ground_state": {"method": "r²SCAN+U", "program": "dft", "energy_above_hull_meV_per_atom": 17}, "notes_on_the_results": {"notes": ["By their coarse meshes of k-points, the list's energies can be several meV off.", "The magnetic order is undecided, since the lowest states are too close to rank with confidence. One of them has opposed spins and no net moment, and the values are for another. Spins are parallel out to 2.69 Å, and opposed in all of the Cr1–V pairs at 2.88 Å and in none of the Cr2–V pairs at 3.39 Å.", "This is the lowest state found from 17 collinear starts. The list's distances and energies, per Cr or V atom, are from rougher runs with fewer k-points, on the structure relaxed from parallel spins. With the two compared states relaxed and with the full k-points, this state lies 25 meV per Cr or V atom below parallel spins. The gap depends on the order: in r²SCAN+U and on the same k-points, another state, with opposed spins and no net moment, has a gap that is 0.08 eV narrower. The list leaves out further states, from −15.0 up.", "The electrons with a U may settle in several states, and this is the lowest that a search found in this cell."]}}